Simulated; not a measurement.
{"formula": "Ba3Sr8Ca3", "space_group": "C2/m", "property": "magnetic moments under pressure", "method": {"name": "r²SCAN, from cells of slightly less and more volume with the shape and atoms relaxed, at 0 K", "program": "dft", "known_error": "In our tests of r²SCAN on three strongly magnetic metals, the net moment's fall with pressure was within 12% of the measured one in two of them, but three times too small in YFe₂, and in 29 crystals whose d ln m/d ln V was 1 or more, another meta-GGA found no magnetic order in half, and typically differed by a factor of two in the rest."}, "caution": "The crystal's structure or ground state is in some doubt; see the notes after the results.", "structure": {"cell": {"a": 27.374, "b": 4.216, "c": 18.165, "beta": 131.03}, "sites": [["Ba", "2a", 0, 0, 0], ["Ba", "4i", 0.3532, 0, 0.2438], ["Sr", "4i", 0.1698, 0, 0.9859], ["Sr", "4i", 0.1722, 0, 0.364], ["Sr", "4i", 0.3543, 0, 0.4613], ["Sr", "4i", 0.4992, 0, 0.7628], ["Ca", "2c", 0, 0, 0.5], ["Ca", "4i", 0.2989, 0, 0.7944]], "relaxed_in": "r²SCAN", "starting_structure": "a calculated one from the Alexandria database"}, "values": {"log_moment_slope_with_log_volume": -0.34, "hydrostatic_bulk_modulus_GPa": 11.2}, "ground_state": {"method": "r²SCAN", "program": "dft", "energy_above_hull_meV_per_atom": 60, "magnetic_order": "ferromagnetic", "kind_of_order_is_decided_in_this_method": false}, "notes_on_the_results": {"notes": ["With 2% less and more volume (steps of 0.02 in ln V), and the shape and atoms relaxed, in the same magnetic order, the pressure changes by +0.23 and −0.22 GPa, which is a bulk modulus of 11.2 GPa. Each 1% of volume changes a by 0.34%, b by 0.31% and c by 0.34%, and the angles too.", "The integral of the spin density's size, which is 0.59 μB per atom, changes by +0.69% when squeezed and by −0.68% when stretched, so d ln m/d ln V is −0.34. The net moment changes by +0.016 and −0.015 μB per formula unit.", "The remaining notes are on the crystal's structure and ground state.", "The magnetic order is undecided, since the lowest states are too close to rank with confidence. DFT often gives a metal weak moments that the real one lacks, so this one's may not be real."]}, "run_times": {"this_property": ["r²SCAN relaxation in a fixed cell, 7 runs (14 atoms, 135 k-points, spin-polarised): from 2.2 min (1 step) to 5.6 min (4 steps) on 16 vCPUs, summing to 26 min."]}}